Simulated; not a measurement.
{"formula": "BaTiO3", "space_group": "P4mm", "property": "relaxed structure and ground state", "method": {"name": "B3LYP", "program": "dft", "in_general": "The crystal is relaxed with density functional theory in a plane-wave PAW code, using B3LYP, a hybrid functional that was fitted to molecules, with a fifth of exact exchange, with spin. DFT starts from a learned potential's guess (PET-MAD or PET-OMat) where that lies near the starting structure, and from the starting structure too where the guess goes far. A few collinear magnetic orders are tried wherever a moment survives, and the relaxation keeps the starting symmetry unless such an order lowers it. All this is at 0 K, for perfectly ordered crystals, without zero-point energy, spin–orbit coupling, a Hubbard U or long-range dispersion forces. Here r²SCAN relaxes each crystal first and searches its magnetic orders. B3LYP then relaxes it again on a coarser k-mesh, and its energy is corrected to the usual mesh by the change that r²SCAN shows between the two. In HSE06, where we tested it, that leaves an error of about 2 meV per atom in an insulator, and up to 20 in a metal. Where both functionals give a crystal no moments and a gap of over 0.15 eV, and r²SCAN shows that the coarser mesh displaces its structure, that is corrected in the same way."}, "structure": {"cell": {"a": 3.96, "c": 4.343}, "sites": [["Ba", "1a", 0, 0, 0], ["Ti", "1b", 0.5, 0.5, 0.4857], ["O", "1b", 0.5, 0.5, 0.0767], ["O", "2c", 0.5, 0, 0.5449]], "relaxed_in": "B3LYP", "starting_structure": "a measured one from the Crystallography Open Database", "before_relaxation": {"space_group": "P4mm", "cell": {"a": 3.99, "c": 4.023}, "sites": [["Ba", "1a", 0, 0, 0], ["Ti", "1b", 0.5, 0.5, 0.478], ["O", "1b", 0.5, 0.5, 0.021], ["O", "2c", 0.5, 0, 0.512]]}}, "values": {"volume_Å3_per_atom": 13.62, "density_g_per_cm3": 5.69, "band_gap_eV": 3.65, "least_direct_gap_eV": 4.29, "magnetic_order": "none"}, "measured": ["Measured at 298 K: a = 3.990 Å and c = 4.023 Å (Aimi et al., Journal of the Ceramic Society of Japan, 2020; COD 1559964). The relaxed volume is 6.3% larger. In the measured cell, the relaxed fractional coordinates put every atom within 0.12 Å of its measured place."], "notes_on_the_results": {"notes": ["Relaxed BaTiO₃: space group P4mm, 5 atoms in the primitive cell, 13.62 Å³ per atom, 5.69 g/cm³", "Neighbours: Ba has 12 O (4 at 2.80, 4 at 2.82 and 4 at 3.09 Å) [BaO₁₂ cuboctahedron]. Ti has 6 O (1 at 1.78, 4 at 2.00 and 1 at 2.57 Å). O1 has 2 Ti at 1.78 and 2.57 Å and 4 Ba at 2.82 Å. O2 has 2 Ti at 2.00 Å (165° apart) and 4 Ba (2 at 2.80 and 2 at 3.09 Å). The shortest Ba–Ti distance is 3.51 Å, Ba–Ba 3.96 Å and Ti–Ti 3.96 Å.", "Formation energy: −3.373 eV per atom, from bcc Ba (space group Im-3m), hcp Ti (space group P6_3/mmc) and O₂ molecules.", "Magnetism: no moments.", "r²SCAN had relaxed the crystal to 12.98 Å³ per atom.", "Band gap (B3LYP): 3.65 eV, indirect, from A to Γ. The least direct gap is 4.29 eV, at Γ. On this structure r²SCAN's gap is 2.24 eV, and its least direct gap is 2.91 eV."]}, "run_times": {"this_calculation": ["r²SCAN single point, 4 runs (5 atoms): from 4 s (5×5×5 k-mesh) to 8 s (588 k-points) on 4 vCPUs, summing to 24 s.", "r²SCAN relaxation (5 atoms, 128 k-points, 6 steps): 14 s on 4 vCPUs (Intel Xeon).", "B3LYP relaxation (5 atoms, 5×5×5 k-mesh, 6 steps): 10 s on 16 vCPUs (AMD EPYC).", "r²SCAN single point with band energies, 4 runs (5 atoms, 128 k-points): from 3 s (bands at 5 k-points) to 7 s (bands at 99 k-points) on 4 vCPUs (AMD EPYC), summing to 18 s.", "B3LYP single point with band energies (5 atoms, 128 k-points, bands at 6 k-points): 9 s on 16 vCPUs (AMD EPYC).", "Together these used 8.8 vCPU-minutes."]}}